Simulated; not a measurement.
{"formula": "VSi2", "space_group": "Fddd", "property": "phonon spectrum", "method": {"name": "harmonic phonons by finite displacements in r²SCAN", "program": "The DFT code for the forces and phonopy 4.13 for the interpolation, with our own scripts for the force constants and sums", "known_error": "In our tests on crystals that r²SCAN makes metals without moments, the entropy at 298 K was typically 2% from the measured one and at worst 13% too low (13 crystals), the highest optical frequency at Γ, without any longitudinal shift, typically 4% and at worst 14% (14), and the zone's boundary wasn't tested."}, "notes": ["The force constants are from frozen waves at 10 distinct wavevectors, on a superlattice that is at least 11 Å across.", "The electrons are smeared by 0.15 eV, which weakens any anomaly that comes from the Fermi surface.", "The sums over the modes are given whether or not the crystal survives to each temperature, and leave out anharmonicity, thermal expansion and the electrons' part.", "The k-points can move a metal's low modes far: in our tests a denser mesh raised one by half in one metal, and made a large imaginary one real in another.", "An instability that the Fermi surface causes between the calculated wavevectors could be missed, as could a weak one to a uniform strain.", "The Debye temperature is that of a Debye spectrum with the same mean frequency, and can lie far from the usual one, which rests on the sound waves.", "The dispersion's lines are in the reciprocal axes of the conventional cell, and run from Γ up to the wave that doubles the primitive cell. A point with * is interpolated, which is least sure for the lowest branches, and can make a real mode imaginary.", "Wavevectors q are in the reciprocal axes of the conventional cell. After ≡ comes the shortest equivalent one."], "caution": "The crystal's structure or ground state is in some doubt; see the notes after the results.", "structure": {"origin_choice": 2, "cell": {"a": 4.507, "b": 7.959, "c": 8.366}, "sites": [["V", "8a", 0.125, 0.125, 0.125], ["Si", "16f", 0.125, 0.4647, 0.125]], "relaxed_in": "r²SCAN", "starting_structure": "a calculated one from the Alexandria database"}, "values": {"has_imaginary_modes": false, "highest_frequency_cm-1": 483, "optical_frequencies_at_gamma_cm-1": [208, 215, 253, 281, 284, 307, 307, 314, 321, 375, 395, 413, 416, 449, 483], "frequencies_at_zone_boundary_cm-1": {"q = (0, 0, 1)": [140, 140, 246, 246, 286, 286, 286, 286, 333, 333, 343, 343, 371, 371, 378, 378, 419, 419], "q = (0, 1, 0)": [168, 168, 206, 206, 256, 256, 274, 274, 278, 278, 341, 341, 346, 346, 423, 423, 468, 468], "q = (1/2, 1/2, 1/2)": [191, 208, 213, 215, 248, 262, 270, 284, 309, 330, 338, 343, 374, 376, 384, 409, 415, 472], "q = (1, 0, 0) ≡ (0, 1, 1)": [220, 220, 266, 266, 276, 276, 298, 298, 305, 305, 326, 326, 384, 384, 389, 389, 428, 428]}, "dispersion_cm-1": {"(ζ, 0, 0)": {"ζ = 0": [0, 0, 0, 208, 215, 253, 281, 284, 307, 307, 314, 321, 375, 395, 413, 416, 449, 483], "ζ = 1/4*": [101, 104, 165, 222, 233, 247, 261, 300, 303, 305, 321, 327, 356, 401, 411, 417, 452, 482], "ζ = 1/2*": [180, 188, 222, 244, 255, 275, 277, 280, 295, 302, 324, 340, 365, 373, 395, 414, 453, 466], "ζ = 3/4*": [199, 224, 258, 259, 262, 263, 286, 292, 308, 329, 330, 335, 344, 369, 379, 417, 434, 443], "ζ = 1": [220, 220, 266, 266, 276, 276, 298, 298, 305, 305, 326, 326, 384, 384, 389, 389, 428, 428]}, "(0, ζ, 0)": {"ζ = 0": [0, 0, 0, 208, 215, 253, 281, 284, 307, 307, 314, 321, 375, 395, 413, 416, 449, 483], "ζ = 1/4*": [56, 57, 87, 206, 221, 254, 280, 282, 300, 304, 317, 325, 372, 389, 415, 417, 451, 482], "ζ = 1/2*": [104, 112, 166, 198, 234, 257, 265, 287, 287, 296, 325, 331, 364, 375, 418, 419, 456, 479], "ζ = 3/4*": [141, 162, 186, 230, 241, 248, 264, 275, 285, 289, 335, 336, 352, 360, 421, 422, 461, 474], "ζ = 1": [168, 168, 206, 206, 256, 256, 274, 274, 278, 278, 341, 341, 346, 346, 423, 423, 468, 468]}, "(0, 0, ζ)": {"ζ = 0": [0, 0, 0, 208, 215, 253, 281, 284, 307, 307, 314, 321, 375, 395, 413, 416, 449, 483], "ζ = 1/4*": [49, 56, 96, 212, 223, 260, 283, 284, 300, 309, 316, 331, 370, 393, 413, 415, 443, 477], "ζ = 1/2*": [92, 104, 186, 216, 250, 277, 283, 287, 296, 303, 324, 352, 359, 385, 409, 413, 425, 460], "ζ = 3/4*": [123, 134, 225, 260, 269, 274, 289, 293, 295, 319, 336, 351, 372, 374, 395, 398, 411, 437], "ζ = 1": [140, 140, 246, 246, 286, 286, 286, 286, 333, 333, 343, 343, 371, 371, 378, 378, 419, 419]}}, "density_of_states": {"bin_width_cm-1": 25, "percent_of_modes": [0, 0, 0, 0, 1, 2, 2, 4, 6, 8, 11, 11, 9, 11, 7, 7, 10, 4, 5, 1]}, "mean_frequency_cm-1": 311, "mean_frequency_by_element_cm-1": {"V": 289, "Si": 321}, "debye_temperature_of_the_mean_frequency_K": 596, "widest_gap_cm-1": 0, "zero_point_energy_meV_per_atom": 57.7, "vibrational_free_energy_meV_per_atom": {"50 K": 58, "100 K": 57, "200 K": 50, "298 K": 35, "600 K": -49, "1000 K": -217}, "vibrational_entropy_J_per_K_mol_atoms": {"50 K": 0.3, "100 K": 2.6, "200 K": 10.8, "298 K": 18.3, "600 K": 34.0, "1000 K": 46.4}, "isochoric_heat_capacity_J_per_K_mol_atoms": {"50 K": 1.0, "100 K": 6.8, "200 K": 16.7, "298 K": 20.6, "600 K": 23.7, "1000 K": 24.5}, "isochoric_specific_heat_at_298_K_J_per_g_K": 0.577, "mean_on_site_force_constant_N_per_m": {"V": 267, "Si": 184}, "rms_displacement_along_one_axis_at_298_K_Å": {"V": 0.051, "Si": 0.063}, "rms_displacement_along_one_axis_at_0_K_Å": {"V": 0.035, "Si": 0.046}, "rms_displacement_by_axis_at_298_K_Å": {"V": {"a": 0.048, "b": 0.054, "c": 0.051}, "Si": {"a": 0.061, "b": 0.07, "c": 0.058}}}, "measured": ["Measured on VSi2 (P6222): Debye temperature 665 K (calorimetric, low-temperature specific heat).", "Measured on VSi2 (P6222): Debye temperature 660 K (calorimetric, low-temperature specific heat).", "Measured on VSi2 (P6222): heat capacity 63.45 J/(mol K) (298.15 K).", "Measured on VSi2 (P6222): standard entropy 14 cal/(mol K) (298 K)."], "ground_state": {"method": "r²SCAN", "program": "dft", "energy_above_hull_meV_per_atom": 25, "magnetic_order": "none"}, "notes_on_the_results": {"notes": ["The zone's boundary is listed only where a wave doubles the cell. The softest mode there has 62% of its kinetic energy on Si and 38% on V. Si moves furthest.", "The spectrum has no gap wider than 6 cm⁻¹.", "The remaining notes are on the crystal's structure and ground state.", "The crystal lies 25 meV per atom above another structure of this formula, a measured one (COD 1532198) in space group P6_222."]}, "run_times": {"this_property": ["r²SCAN single point, 49 runs: from 18 s (6 atoms, 1,440 k-points) to 3.5 min (36 atoms, 240 k-points) on 16 vCPUs (Intel Xeon), summing to 67 min.", "phonopy, phonon spectrum and thermal properties from given force constants (6 atoms): 1 s on 4 vCPUs (AMD EPYC).", "phonopy, phonon density of states from given force constants (6 atoms): 1 s on 4 vCPUs (AMD EPYC).", "phonopy, phonon dispersion from given force constants (6 atoms): 1 s on 4 vCPUs (AMD EPYC).", "Together these used 18 vCPU-hours."]}}